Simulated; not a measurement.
{"formula": "Rb2HgTcCl6", "space_group": "C2/m", "property": "electric field gradients and quadrupole couplings", "method": {"name": "r²SCAN+rVV10", "program": "dft", "known_error": "These runs use the DFT code's usual PAW data, as the ground state did."}, "notes": ["The gradients are for atoms at rest. Vzz is the tensor's principal value of largest size. A coupling is the size of eQVzz/h, for the isotope's tabulated quadrupole moment Q (Stone, IAEA, INDC(NDS)-0833, 2021). A site's number counts its element's sites in the structure's order.", "Spin–orbit coupling is left out, which can move the gradients at and beside Hg. In our tests it moved some heavy elements' by next to nothing, and Bi's in Bi₂Se₃ by over half.", "We haven't compared a gradient at Hg with measurement, so the known error doesn't cover it.", "The gradients are those of the magnetic state, whose order, uneven filling of the orbitals or slight distortion can give a site a gradient or an asymmetry that the structure's symmetry forbids. Where it makes a site's atoms differ, the largest is given. An NQR line leaves out the hyperfine field of that order, which would split it.", "The remaining notes are on the crystal's structure and ground state.", "Without a U, the gap in r²SCAN+rVV10 of a compound with moments on an open d shell can be several times too narrow.", "r²SCAN+rVV10 can choose the wrong magnetic order, or give one to a crystal that really has none."], "caution": "Some of these results are doubtful; see the notes after them.", "values": {"sites": {"Rb": {"Vzz_1e21_V_per_m2": 1.85, "asymmetry": 0.09, "isotope": "87Rb", "quadrupole_coupling_size_MHz": 5.96, "highest_NQR_line_MHz": 2.98}, "Hg": {"Vzz_1e21_V_per_m2": 7.64, "asymmetry": 0.81, "Vzz_axis": "at 80° to its shortest bond (to Cl)", "isotope": "201Hg", "quadrupole_coupling_size_MHz": 71.5, "highest_NQR_line_MHz": 39.5}, "Tc": {"Vzz_1e21_V_per_m2": -0.45, "asymmetry": 0.98, "isotope": "99Tc", "quadrupole_coupling_size_MHz": 1.42, "highest_NQR_line_MHz": 0.217}, "Cl1": {"Vzz_1e21_V_per_m2": 14.5, "asymmetry": 0.09, "isotope": "35Cl", "quadrupole_coupling_size_MHz": 28.6, "highest_NQR_line_MHz": 14.3}, "Cl2": {"Vzz_1e21_V_per_m2": 14.2, "asymmetry": 0.09, "isotope": "35Cl", "quadrupole_coupling_size_MHz": 28.0, "highest_NQR_line_MHz": 14.0}}}, "structure": {"cell": {"a": 11.982, "b": 6.923, "c": 9.422, "beta": 112.54}, "sites": [["Rb", "4i", 0.2899, 0, 0.3515], ["Hg", "2a", 0, 0, 0], ["Tc", "2c", 0, 0, 0.5], ["Cl", "4i", 0.2072, 0, 0.6621], ["Cl", "8j", 0.0355, 0.2415, 0.345]], "relaxed_in": "r²SCAN+rVV10", "starting_structure": "a calculated one from the Open Quantum Materials Database"}, "ground_state": {"method": "r²SCAN+rVV10", "program": "dft", "energy_above_hull_meV_per_atom": 121, "magnetic_order": "antiferromagnetic"}, "notes_on_the_results": {"notes": ["Where the asymmetry is near 1, Vzz's sign and axis say little.", "The remaining notes are on the crystal's structure and ground state.", "The crystal's relaxation began in space group R-3 with 10 atoms in the primitive cell, and didn't keep that symmetry."]}, "run_times": {"this_property": ["r²SCAN+rVV10 single point with electric field gradients (20 atoms, 64 k-points, spin-polarised): 97 s on 16 vCPUs (Intel Xeon)."]}}